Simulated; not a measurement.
{"formula": "Th3Bi2N2", "space_group": "C2/m", "property": "plasma frequency and Fermi velocity", "method": {"name": "r²SCAN+rVV10", "program": "The DFT code and BoltzTraP2 26.3.1", "known_error": "In our tests on 28 metals, its plasma frequencies missed the measured ones by 13% in the median and were mostly too high, most of all in the magnets Fe and FeSn, at 1.7 and 2.6 times the measured."}, "notes": ["BoltzTraP2 interpolated the bands from 2561 irreducible k-points. The sums over the Fermi surface are at 300 K, without spin–orbit coupling. The plasma frequency is Drude's, unscreened. All electrons are taken to have one mean free path λ, which isn't calculated. Correlations that make electrons heavier are left out."], "caution": "Some of these results are doubtful; see the notes after them.", "structure": {"cell": {"a": 12.863, "b": 4.19, "c": 7.858, "beta": 123.09}, "sites": [["Th", "2a", 0, 0, 0], ["Th", "4i", 0.1951, 0, 0.7717], ["Bi", "4i", 0.4274, 0, 0.6432], ["N", "4i", 0.2041, 0, 0.076]], "relaxed_in": "r²SCAN+rVV10", "starting_structure": "a calculated one from the Alexandria database"}, "values": {"plasma_frequency_eV": 0.54, "rms_fermi_velocity_1e5_m_per_s": 3.3, "resistivity_times_mean_free_path_1e-16_ohm_m2": 578, "lowest_plasma_frequency_eV": 0.2, "highest_plasma_frequency_eV": 0.75, "resistivity_times_mean_free_path_along_best_axis_1e-16_ohm_m2": 322, "resistivity_times_mean_free_path_along_worst_axis_1e-16_ohm_m2": null}, "ground_state": {"method": "r²SCAN+rVV10", "program": "dft", "energy_above_hull_meV_per_atom": 0, "magnetic_order": "none"}, "notes_on_the_results": {"notes": ["The plasma frequency is 0.75 eV along b, 0.53 at 3° from c and 0.20 at 3° from the normal to the bc plane, with a root mean square of 0.54. On their own k-mesh, these sums have 0.026 states per eV and atom at the Fermi level.", "The resistivity times λ is 322 × 10⁻¹⁶ Ω m² along b, 570 at 4° from c and 3000 at 4° from the normal to the bc plane, with a harmonic mean of 578. A product of over 999 isn't given as a value, since it is only rough, and the k-mesh's noise can make it far too low.", "In this method it has few carriers, whose number rests on a slight overlap of the bands, so these figures are only rough.", "The remaining notes are on the crystal's structure and ground state.", "The ground state's bands, in r²SCAN+rVV10, touch or overlap only slightly, and that functional can close a real gap.", "Spin–orbit coupling takes the ground state's density of states at the Fermi level from 0.03 to 0.06 per eV per atom."]}, "run_times": {"this_property": ["r²SCAN+rVV10 single point with band energies, 7 runs (7 atoms, 240 k-points): from 12 s (bands at 128 k-points) to 58 s (bands at 2,561 k-points) on 16 vCPUs (Intel Xeon), summing to 3.1 min.", "BoltzTraP2, band interpolation and Boltzmann transport, 4 runs (7 atoms, 3 bands): from 2 s (128 irreducible k-points) to 29 s (2,561 irreducible k-points) on 4 vCPUs (AMD EPYC), summing to 38 s.", "Together these used 52 vCPU-minutes."]}}